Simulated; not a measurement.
{"formula": "Sr3Mg2P4", "space_group": "C2/m", "property": "spin–orbit splittings at the band edges", "method": {"name": "r²SCAN with spin–orbit coupling", "program": "dft", "known_error": "In our tests on 11 semiconductors with no atom heavier than tellurium, r²SCAN's split-off energies were typically 5% under the measured ones (in Carrier and Wei, arXiv:cond-mat/0403409), while its gaps are usually too narrow, and its spin splittings have had only one test against measurement (Sakano et al., arXiv:1205.3005)."}, "notes": ["The bands, and so the gap, were made self-consistent with spin–orbit coupling, with no atom moved.", "The crystal has an inversion, which with time reversal keeps every level twofold, so no band's spins are split.", "Coordinates of k are in the reciprocal axes of the conventional cell."], "caution": "The crystal's structure or ground state is in some doubt; see the notes after the results.", "values": {"r²SCAN_gap_without_the_coupling_eV": 0.08, "r²SCAN_gap_with_the_coupling_eV": 0.08, "valence_top_at": "zone-boundary point k = (1, 0, −0.5)", "conduction_bottom_at": "near k = (0.33, 0, −0.5)", "valence_spin_splitting_meV": 0, "valence_spin_splitting_coefficient_α_eV_Å": 0, "conduction_spin_splitting_meV": 0, "conduction_spin_splitting_coefficient_α_eV_Å": 0}, "structure": {"cell": {"a": 16.018, "b": 4.337, "c": 6.852, "beta": 111.89}, "sites": [["Sr", "2a", 0, 0, 0], ["Sr", "4i", 0.1397, 0, 0.5598], ["Mg", "4i", 0.3249, 0, 0.0229], ["P", "4i", 0.207, 0, 0.1927], ["P", "4i", 0.4893, 0, 0.3266]], "relaxed_in": "r²SCAN", "starting_structure": "a calculated one from the Alexandria database"}, "ground_state": {"method": "r²SCAN", "program": "dft", "energy_above_hull_meV_per_atom": 47, "magnetic_order": "none"}, "notes_on_the_results": {"notes": ["Without the coupling, neither edge is a threefold level that lies clear of the other bands, so no split-off energy is given.", "The remaining notes are on the crystal's structure and ground state.", "In r²SCAN, a gap as narrow as this crystal's is often half the real one, or less."]}, "run_times": {"this_property": ["r²SCAN+SOC single point with band energies (9 atoms, 64 k-points, with a search for the band edges over many further k-points): 11 s on 16 vCPUs (AMD EPYC)."]}}